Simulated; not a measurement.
{"material": "amorphous SiO₂/largely crystalline HfO₂ with an oxide layer of 50% Al and 50% Bi", "family": "dipole layers between amorphous silica and largely crystalline hafnia", "design": {"dopant": "Bi", "codopant": "Al", "share": 50}, "added_cations_1e14_per_cm2": {"Al": 3.63, "Bi": 3.63}, "method": "Learned potentials made this structure. NEP89 quenched the two films, and PET-MAD relaxed them, and then, with every mass set to 25 u, melted the middle of the stack at 5000 K, held it at 3200 K for 4.5 ps, cooled it to 1400 K in 9 ps and then to 100 K, and relaxed it. r²SCAN at 500 eV (PAW, Γ point, dipole correction) then relaxed it for up to 12 steps, towards 0.12 eV/Å. Atoms tagged 0 stayed where the potentials put them, and those tagged 2 moved as one body. The undoped stacks' and crystalline oxides' values were calculated beforehand in the DFT code, with the same PAW files. A threshold shift is the vacuum step of a blank, which is the same stack with a layer of HfO₂, less this stack's.", "check_against_measurements": "This method missed its check: for six elements, differences between mean shifts were 0.32 V off, where 0.25 was allowed and predicting no change gives 0.44. That supports a large change's direction, and not its size. The other quantities are unchecked. Measured with Al alone, in other stacks: +40 mV for each 10¹⁴/cm² (Suarez-Segovia et al., IEEE Electron Device Letters), and +0.12 V for 0.56 nm of its oxide (Zheng et al., IEEE Transactions on Electron Devices, 2022). No measured shift was compared for Bi.", "limits": "There is no silicon channel, gate metal or fixed charge, and the layer was put at the interface by hand. The potentials have no explicit long-range electrostatics. PET-MAD's energies favour large dipoles more than r²SCAN's do, so it probably exaggerates differences between layers. The slab's free faces can set its gap. The melt's height is fixed by an assumed volume for each oxide, which the added thickness mostly repeats.", "note": "This is one small glass. Its step scatters from glass to glass by 0.6 to 1.2 V, depending on the layer, so only the mean of many is a prediction. A state's shares are as the DFT code divides it among the atoms, and another division would give other shares.", "zero_of_the_shifts": "The blank only adds HfO₂ to HfO₂, which should shift nothing, yet its vacuum step lies 0.26 ± 0.05 V from that of the stack with no layer, for an unknown cause. So the zero of these shifts is unsure by about that much, and those from the blank were mostly more negative than the measured ones.", "threshold_shift_of_all_cells_V": {"mean": -0.333, "standard_error": 0.073, "cells": 126, "mean_from_the_stack_with_no_layer": -0.07}, "r2SCAN": {"vacuum_step_hafnia_less_silica_eV": -0.421, "slab_gap_eV": 3.384, "highest_filled_state_shares": {"Si": 0.0, "O": 0.95, "Hf": 0.05, "Bi": 0.0, "Al": 0.0}, "lowest_empty_state_shares": {"Si": 0.02, "O": 0.46, "Hf": 0.04, "Bi": 0.48, "Al": 0.0}, "threshold_shift_V": -1.554, "largest_force_left_eV_per_angstrom": 0.104, "dopants": {"Al": {"effective_coordination_number": 4.11, "oxygen_bond_angstrom": 1.784, "share_of_its_oxygens_on_Si": 0.27, "share_of_its_oxygens_on_Hf": 0.8}, "Bi": {"effective_coordination_number": 3.06, "oxygen_bond_angstrom": 2.136, "share_of_its_oxygens_on_Si": 0.64, "share_of_its_oxygens_on_Hf": 0.5}}, "Si_O_Si_bridges": 42, "oxygens_on_one_Si": 12, "O_O_bonds": 0}, "structure_from_the_learned_potentials": {"cell_angstrom": [10.5, 10.5, 29.0], "elements": "Si Si O O O Si O Si Si O O Si O O Si O O O O O O Si O O Si Si Si Si O O O Si O O O O Si O Si O O O O O Si O O O Si O O Si O Si O O Si O O O Si O Si O O O O O Si O Si O O O O Hf O Hf O Hf O O Hf O Hf Hf O O Hf O O O Hf O Hf O Hf O O O Hf O Hf O Hf Hf O Hf O O O O O O O O O O O O Hf O O O O Hf Hf O O Hf O O O Hf Hf Hf O Hf O O Hf O O O Bi Bi O Al O O O O O O Al O O Al Al Bi O Bi O O", "tags": "01101100010001111011011010111101100111011111110010010011101000001100010021211111222212222112121221111122111221211121212122121212122221222111221111111111111111111111", "positions_angstrom": [[5.265, 9.789, 6.203], [7.782, 5.553, 9.39], [10.163, 6.323, 10.31], [4.364, 3.748, 6.608], [8.453, 4.344, 10.366], [9.059, 4.094, 11.854], [2.082, 4.79, 7.259], [4.171, 7.804, 8.217], [0.012, 1.104, 6.93], [3.297, 9.307, 11.954], [4.382, 6.175, 7.936], [0.307, 8.926, 5.938], [2.952, 1.602, 7.413], [3.568, 6.639, 11.666], [7.142, 7.568, 15.013], [7.418, 2.295, 15.013], [8.595, 5.383, 12.731], [5.263, 8.869, 7.581], [0.164, 4.059, 11.494], [9.269, 9.862, 16.955], [6.665, 4.502, 8.729], [1.97, 6.531, 15.406], [1.78, 2.922, 9.162], [0.81, 10.486, 6.042], [10.271, 7.852, 10.788], [8.231, 9.89, 6.175], [2.943, 7.994, 11.017], [8.076, 6.851, 12.184], [3.043, 4.165, 12.45], [2.174, 1.174, 12.464], [0.596, 0.721, 8.428], [5.843, 1.898, 12.157], [8.934, 2.797, 12.813], [3.448, 6.298, 5.567], [4.139, 8.991, 5.277], [9.369, 7.879, 12.135], [3.194, 0.435, 11.497], [6.357, 2.82, 10.918], [2.056, 1.378, 8.746], [2.045, 5.321, 10.176], [9.44, 8.61, 9.654], [3.276, 5.75, 15.882], [7.413, 6.613, 10.663], [5.288, 2.77, 13.372], [0.483, 4.961, 10.175], [4.726, 0.885, 11.59], [1.498, 8.148, 5.148], [10.365, 4.466, 8.735], [8.199, 1.644, 13.723], [6.758, 9.815, 5.517], [2.825, 8.132, 7.358], [5.69, 3.538, 9.627], [8.307, 6.558, 8.028], [2.994, 7.885, 5.75], [3.864, 8.195, 9.721], [2.745, 0.526, 9.934], [3.319, 5.067, 11.177], [8.932, 0.849, 6.567], [5.82, 6.71, 15.439], [9.318, 9.075, 5.249], [3.603, 5.219, 6.828], [0.397, 2.699, 6.82], [4.455, 2.186, 7.215], [5.073, 0.924, 6.378], [4.48, 4.45, 10.228], [1.343, 8.174, 10.88], [5.297, 2.321, 8.614], [10.45, 8.149, 7.357], [1.056, 3.74, 7.928], [7.118, 7.44, 13.338], [9.045, 8.014, 8.186], [8.076, 9.159, 7.608], [2.042, 5.747, 23.793], [1.511, 10.454, 17.286], [9.037, 5.747, 23.789], [8.818, 8.588, 18.599], [6.867, 9.102, 15.427], [3.873, 5.861, 19.62], [8.58, 7.055, 15.602], [7.271, 0.843, 19.64], [9.031, 2.938, 23.849], [2.036, 0.496, 23.799], [0.288, 1.788, 23.427], [0.292, 0.535, 21.843], [7.469, 0.374, 16.272], [9.044, 9.626, 22.329], [9.042, 0.498, 23.801], [0.288, 3.261, 22.041], [3.79, 7.037, 23.425], [5.592, 1.921, 19.933], [3.868, 7.385, 18.107], [5.539, 8.187, 23.852], [7.202, 5.825, 19.637], [5.535, 0.496, 23.785], [2.186, 8.538, 18.39], [7.297, 0.53, 21.843], [2.04, 4.374, 22.322], [9.19, 4.647, 20.292], [2.129, 7.075, 19.823], [1.544, 7.742, 16.454], [5.582, 3.371, 18.332], [5.527, 9.852, 20.197], [9.035, 4.372, 22.323], [7.275, 5.783, 21.843], [0.211, 6.208, 19.776], [3.902, 0.733, 19.711], [10.132, 5.187, 18.006], [5.532, 4.376, 22.326], [2.042, 2.939, 23.85], [7.243, 7.364, 18.174], [2.039, 8.189, 23.851], [5.499, 5.5, 18.067], [1.957, 9.896, 20.018], [8.874, 7.107, 20.044], [7.294, 8.507, 22.04], [9.004, 1.937, 19.732], [5.535, 5.745, 23.804], [9.104, 9.96, 20.064], [3.777, 0.528, 21.838], [7.082, 9.856, 18.185], [5.54, 9.618, 22.322], [5.532, 2.937, 23.85], [7.636, 4.154, 18.405], [3.79, 8.503, 22.032], [3.967, 1.883, 18.01], [3.784, 1.787, 23.419], [3.484, 0.73, 16.415], [3.786, 3.251, 22.024], [5.561, 4.514, 20.228], [7.289, 7.036, 23.427], [0.292, 8.507, 22.03], [0.294, 5.784, 21.838], [7.282, 3.257, 22.03], [0.386, 0.952, 19.748], [0.292, 7.04, 23.421], [2.041, 9.625, 22.324], [3.794, 5.78, 21.841], [5.538, 8.438, 18.667], [3.957, 9.843, 18.134], [0.199, 7.984, 18.543], [7.285, 1.79, 23.421], [9.044, 8.187, 23.853], [1.783, 4.655, 20.208], [5.414, 0.896, 15.751], [1.835, 2.917, 13.613], [9.36, 5.139, 16.032], [3.143, 9.707, 15.139], [2.053, 3.363, 19.048], [2.975, 2.206, 15.207], [9.035, 0.564, 14.568], [0.712, 5.525, 15.149], [5.532, 7.124, 20.138], [2.32, 7.308, 14.006], [7.052, 1.766, 17.76], [4.917, 5.519, 16.398], [2.196, 1.892, 20.037], [3.484, 4.202, 18.466], [9.298, 3.561, 18.914], [5.623, 2.541, 15.056], [0.441, 9.579, 15.652], [5.385, 3.808, 16.21], [4.133, 8.339, 14.034], [0.44, 2.73, 18.519], [7.11, 1.005, 12.687]]}, "structure_after_r2SCAN": {"cell_angstrom": [10.5, 10.5, 29.0], "elements": "Si Si O O O Si O Si Si O O Si O O Si O O O O O O Si O O Si Si Si Si O O O Si O O O O Si O Si O O O O O Si O O O Si O O Si O Si O O Si O O O Si O Si O O O O O Si O Si O O O O Hf O Hf O Hf O O Hf O Hf Hf O O Hf O O O Hf O Hf O Hf O O O Hf O Hf O Hf Hf O Hf O O O O O O O O O O O O Hf O O O O Hf Hf O O Hf O O O Hf Hf Hf O Hf O O Hf O O O Bi Bi O Al O O O O O O Al O O Al Al Bi O Bi O O", "tags": "01101100010001111011011010111101100111011111110010010011101000001100010021211111222212222112121221111122111221211121212122121212122221222111221111111111111111111111", "positions_angstrom": [[5.265, 9.789, 6.203], [7.752, 5.589, 9.378], [10.188, 6.389, 10.251], [4.364, 3.748, 6.608], [8.446, 4.423, 10.354], [9.034, 4.203, 11.846], [2.082, 4.79, 7.259], [4.171, 7.804, 8.217], [0.012, 1.104, 6.93], [3.339, 9.326, 11.931], [4.382, 6.175, 7.936], [0.307, 8.926, 5.938], [2.952, 1.602, 7.413], [3.54, 6.649, 11.658], [7.196, 7.734, 14.914], [7.279, 2.427, 14.948], [8.574, 5.504, 12.703], [5.263, 8.869, 7.581], [0.14, 4.152, 11.494], [9.105, 10.064, 16.909], [6.665, 4.502, 8.729], [1.817, 6.698, 15.241], [1.782, 2.92, 9.158], [0.81, 10.486, 6.042], [10.303, 7.91, 10.746], [8.231, 9.89, 6.175], [2.958, 8.028, 11.01], [8.074, 6.965, 12.124], [2.974, 4.201, 12.43], [2.158, 1.18, 12.387], [0.596, 0.721, 8.428], [5.827, 1.93, 12.103], [8.878, 2.926, 12.81], [3.448, 6.298, 5.567], [4.139, 8.991, 5.277], [9.404, 7.943, 12.088], [3.21, 0.431, 11.465], [6.39, 2.843, 10.882], [2.056, 1.378, 8.746], [2.047, 5.335, 10.13], [9.441, 8.656, 9.628], [3.386, 6.261, 15.505], [7.401, 6.689, 10.614], [5.222, 2.834, 13.264], [0.479, 5.013, 10.154], [4.731, 0.92, 11.508], [1.498, 8.148, 5.148], [10.365, 4.466, 8.735], [8.127, 1.779, 13.703], [6.758, 9.815, 5.517], [2.825, 8.132, 7.358], [5.685, 3.546, 9.618], [8.307, 6.558, 8.028], [2.994, 7.885, 5.75], [3.893, 8.19, 9.718], [2.756, 0.503, 9.898], [3.297, 5.082, 11.156], [8.932, 0.849, 6.567], [6.046, 6.691, 15.357], [9.318, 9.075, 5.249], [3.603, 5.219, 6.828], [0.397, 2.699, 6.82], [4.455, 2.186, 7.215], [5.073, 0.924, 6.378], [4.471, 4.45, 10.227], [1.371, 8.239, 10.806], [5.297, 2.321, 8.614], [10.45, 8.149, 7.357], [1.056, 3.74, 7.928], [7.128, 7.619, 13.241], [9.045, 8.014, 8.186], [8.076, 9.159, 7.608], [1.796, 5.969, 23.666], [1.359, 10.578, 17.004], [8.791, 5.969, 23.662], [8.592, 8.773, 18.518], [6.813, 9.235, 15.337], [3.638, 6.046, 19.476], [8.706, 7.333, 15.46], [7.031, 1.043, 19.55], [8.784, 3.16, 23.722], [1.79, 0.718, 23.672], [0.042, 2.01, 23.3], [0.046, 0.757, 21.716], [7.292, 0.547, 16.222], [8.798, 9.848, 22.202], [8.796, 0.72, 23.674], [0.042, 3.483, 21.914], [3.543, 7.259, 23.298], [5.348, 2.129, 19.824], [3.658, 7.564, 17.977], [5.293, 8.409, 23.725], [6.976, 6.011, 19.509], [5.289, 0.718, 23.658], [1.963, 8.71, 18.236], [7.051, 0.752, 21.716], [1.794, 4.596, 22.195], [8.951, 4.859, 20.157], [1.909, 7.285, 19.692], [1.331, 7.792, 16.357], [5.342, 3.54, 18.212], [5.298, 10.061, 20.075], [8.789, 4.594, 22.196], [7.029, 6.005, 21.716], [-0.01, 6.42, 19.66], [3.661, 0.943, 19.585], [9.928, 5.385, 17.892], [5.286, 4.598, 22.199], [1.796, 3.161, 23.723], [7.02, 7.55, 18.056], [1.793, 8.411, 23.724], [5.276, 5.672, 17.937], [1.673, 10.118, 19.85], [8.647, 7.312, 19.94], [7.048, 8.729, 21.913], [8.757, 2.152, 19.656], [5.289, 5.967, 23.677], [8.868, 10.173, 19.956], [3.531, 0.75, 21.711], [6.868, 10.046, 18.084], [5.294, 9.84, 22.195], [5.286, 3.159, 23.723], [7.405, 4.35, 18.273], [3.544, 8.725, 21.905], [3.784, 2.025, 17.844], [3.538, 2.009, 23.292], [3.338, 0.783, 16.287], [3.54, 3.473, 21.898], [5.313, 4.713, 20.094], [7.043, 7.258, 23.3], [0.046, 8.729, 21.903], [0.048, 6.006, 21.711], [7.036, 3.479, 21.904], [0.133, 1.169, 19.666], [0.046, 7.262, 23.294], [1.795, 9.847, 22.197], [3.548, 6.002, 21.714], [5.31, 8.625, 18.565], [3.721, 10.015, 18.058], [-0.03, 8.176, 18.414], [7.039, 2.012, 23.294], [8.798, 8.409, 23.726], [1.536, 4.862, 20.064], [5.295, 1.006, 15.669], [1.726, 2.92, 13.504], [9.294, 5.324, 15.902], [3.218, 9.631, 15.169], [1.782, 3.576, 18.897], [2.943, 2.276, 15.034], [9.003, 0.751, 14.561], [0.774, 5.454, 15.16], [5.297, 7.308, 20.006], [1.976, 7.5, 13.832], [6.852, 1.958, 17.674], [4.908, 5.688, 16.228], [1.96, 2.112, 19.881], [3.227, 4.386, 18.302], [9.044, 3.75, 18.799], [5.454, 2.642, 14.964], [0.142, 9.653, 15.515], [5.183, 3.947, 16.073], [4.008, 8.155, 14.058], [0.173, 2.922, 18.384], [7.095, 1.069, 12.664]]}, "run_times": ["melt and quench of 2 cells with the learned potential PET-MAD, 64 runs (164 atoms): 3,528 to 5,524 s each on 4 vCPUs (AMD EPYC).", "r²SCAN relaxation, 128 runs (164 atoms): 132 to 892 s each on 16 vCPUs (AMD EPYC, Intel Xeon).", "HSE06 single point, 4 runs (164 atoms): 434 to 742 s each on 16 vCPUs (AMD EPYC, Intel Xeon)."]}